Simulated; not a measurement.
{"formula": "ScRh4Al3", "space_group": "P4/mmm", "property": "electric field gradients and quadrupole couplings", "method": {"name": "r²SCAN", "program": "dft", "known_error": "In our tests on 74 crystals, 83 quadrupole couplings of various elements lay typically 10% from the measured ones, and within 25% four times in five, though small ones can be far off."}, "notes": ["The gradients are for atoms at rest. Vzz is the tensor's principal value of largest size. A coupling is the size of eQVzz/h, for the isotope's tabulated quadrupole moment Q (Stone, IAEA, INDC(NDS)-0833, 2021). A site's number counts its element's sites in the structure's order."], "caution": "Some of these results are doubtful; see the notes after them.", "structure": {"cell": {"a": 4.274, "c": 6.122}, "sites": [["Sc", "1a", 0, 0, 0], ["Rh", "4i", 0, 0.5, 0.2607], ["Al", "1b", 0, 0, 0.5], ["Al", "1c", 0.5, 0.5, 0], ["Al", "1d", 0.5, 0.5, 0.5]], "relaxed_in": "r²SCAN", "starting_structure": "a calculated one from the Alexandria database"}, "values": {"sites": {"Sc": {"Vzz_1e21_V_per_m2": 0.38, "asymmetry": 0.0, "isotope": "45Sc", "quadrupole_coupling_size_MHz": 2.01, "highest_NQR_line_MHz": 0.43}, "Rh": {"Vzz_1e21_V_per_m2": -2.47, "asymmetry": 0.9}, "Al1": {"Vzz_1e21_V_per_m2": -0.85, "asymmetry": 0.0, "Vzz_axis": "along c", "isotope": "27Al", "quadrupole_coupling_size_MHz": 3.03, "highest_NQR_line_MHz": 0.909}, "Al2": {"Vzz_1e21_V_per_m2": 0.94, "asymmetry": 0.0, "Vzz_axis": "along c", "isotope": "27Al", "quadrupole_coupling_size_MHz": 3.35, "highest_NQR_line_MHz": 1.0}, "Al3": {"Vzz_1e21_V_per_m2": -0.02}}}, "ground_state": {"method": "r²SCAN", "program": "dft", "energy_above_hull_meV_per_atom": 0, "magnetic_order": "none"}, "notes_on_the_results": {"notes": ["By Löwdin's projections, Al1's p orbital along the axis of Vzz holds 0.81 electrons, and the two across it 0.71 each on average; Al2's p orbital along the axis of Vzz holds 0.70 electrons, and the two across it 0.80 each on average; Al3's p orbital along the axis of Vzz holds 0.75 electrons, and the two across it 0.74 each on average. These counts move charge from anions to cations, so they compare only between sites with like neighbours, and to about 0.03 electron. In our tests an imbalance of under 0.2 electron followed the gradient poorly.", "At Sc and Rh, a coarser mesh of k-points may change the gradient by up to a quarter, or by 0.04 × 10²¹ V/m² where it is small.", "At Al3 the asymmetry comes out as 0.00, with Vzz along c, and 27Al's coupling and highest NQR line as 0.078 and 0.023 MHz. Only Vzz is given as a value, and it shows only that the gradient is near zero, since in a metal so small a one may be mostly the k-mesh's noise.", "Where the asymmetry is near 1, Vzz's sign and axis say little."]}, "run_times": {"this_property": ["r²SCAN single point with electric field gradients (8 atoms, 3,528 k-points): 10 s on 16 vCPUs (AMD EPYC).", "r²SCAN single point with electric field gradients (8 atoms, 1,694 k-points): 18 s on 4 vCPUs (AMD EPYC).", "r²SCAN single point (8 atoms, 768 k-points): 15 s on 4 vCPUs (AMD EPYC).", "Together these used 4.9 vCPU-minutes."]}}